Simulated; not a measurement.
{"formula": "SrRuO3", "space_group": "Pnma", "property": "lattice thermal conductivity", "of": {"temperature_K": 300}, "method": {"name": "the phonons' Boltzmann equation with three-phonon, four-phonon and isotope scattering but none by electrons or spins, and wave-like tunnelling between branches, on forces from r²SCAN", "program": "The DFT code, phono3py 4.13 and FourPhonon 1.3, with our own scripts for the force constants", "known_error": "In our test on six metals, against the lattice's part in published calculations that have the electrons' scattering, three came within 15% and three were about 2 to 4 times too high, and four carbides and nitrides that we checked for their high values were 4 to 9 times too high."}, "notes": ["The crystal is taken as perfectly ordered, and any mixing of its elements on one kind of site, as in a solid solution, would usually lower the conductivity, and greatly if their masses differ widely.", "The conductivity is a mean over directions, for the perfect lattice as it is at 0 K, whether or not that survives to this temperature.", "The force constants were fitted to the forces in 70 randomly displaced supercells, without the long-range forces of Born charges, which need a gap.", "The forces are those of its ferromagnetic order at 0 K. Heat that the spins carry is left out, and so is their scattering of phonons.", "In r²SCAN the crystal has no gap, or one of under 0.1 eV. Heat that electrons carry, which is most of a good metal's, is left out, and so is their scattering of phonons. In our test, InAs, InSb and black phosphorus, whose calculated gaps are under 0.1 eV, came within 13% of their measured conductivities. Cu, TiC and θ-TaN came within 15% of the lattice's part in published calculations that have that scattering, but W was 4 times as high. Al was about 2 to 3.5 times as high as published even without it.", "The strongest bonds set the cubic forces' share, which says little of a loosely held atom.", "The carriers' medians are weighted by the heat that each mode carries, and that of the free path needn't be the product of the other two. These medians follow whichever modes still carry the heat, so more scattering can raise them.", "Branches are counted from the lowest at each wavevector.", "The phonons' mesh has 405 wavevectors, and a listed mode's share of the heat is that of all its equivalent wavevectors together. The modes nearest Γ also stand for the longer waves that the mesh misses, so their shares, and those of the lowest frequencies, depend on the mesh.", "Tunnelling between branches is in the conductivity, and is left out of the shares of the heat and of the medians. Tunnelling isn't calculated again for any figure in grains, with one isotope or without four-phonon scattering.", "The grains' walls are taken to scatter every phonon.", "The heat capacity and the diffusivity too are the vibrations' alone.", "The supercells' electrons are smeared by 0.2 eV, which weakens any anomaly that comes from the Fermi surface.", "Wavevectors q are in the reciprocal axes of the conventional cell.", "The remaining notes are on the crystal's structure and ground state.", "Without a U, r²SCAN can turn an insulating oxide or halide with moments into a metal.", "r²SCAN can give a metal moments that are too large, or that the real one lacks, and can choose the wrong order."], "caution": "The crystal's structure or ground state is in some doubt; see the notes after the results.", "structure": {"cell": {"a": 5.543, "b": 7.848, "c": 5.579}, "sites": [["Sr", "4c", 0.0227, 0.25, 0.4968], ["Ru", "4a", 0, 0, 0], ["O", "4c", 0.4957, 0.25, 0.556], ["O", "8d", 0.2206, 0.5291, 0.7208]], "relaxed_in": "r²SCAN", "starting_structure": "a calculated one from the Materials Project"}, "values": {"conductivity_W_per_m_K": 4.5, "conductivity_by_axis_W_per_m_K": {"a": 4.8, "b": 4.4, "c": 4.3}, "isotopically_pure_conductivity_W_per_m_K": 4.5, "conductivity_in_100_nm_grains_W_per_m_K": 3.5, "lattice_thermal_diffusivity_mm2_per_s": 1.6, "isochoric_heat_capacity_MJ_per_m3_K": 2.8, "heat_carriers": {"median_free_path_nm": 16, "median_speed_km_per_s": 3.0, "median_lifetime_ps": 5.1, "percent_of_heat_capacity_that_carries_half_the_heat": 1.0}, "frequency_below_which_heat_is_carried_cm-1": {"50%": 72, "90%": 357}, "percent_of_heat_by_frequency_cm-1": {"0 to 100": 62, "100 to 200": 17, "200 to 300": 9, "300 to 400": 3, "400 to 500": 1, "500 to 600": 8}, "percent_of_heat_by_branch": {"1": 23, "2": 19, "3": 19, "4": 1, "5": 1, "6": 1, "7 to 60": 36}, "modes_that_carry_the_most_heat": [{"branch": 3, "at": "q = (1/9, 0, 0)", "equivalent_wavevectors": 2, "frequency_cm-1": 44, "speed_km_per_s": 6.4, "lifetime_ps": 32, "percent_of_heat": 4.4}, {"branch": 3, "at": "q = (0, 1/5, 1/9)", "equivalent_wavevectors": 4, "frequency_cm-1": 72, "speed_km_per_s": 6.3, "lifetime_ps": 14, "percent_of_heat": 3.7}, {"branch": 3, "at": "q = (0, 0, 1/9)", "equivalent_wavevectors": 2, "frequency_cm-1": 43, "speed_km_per_s": 6.2, "lifetime_ps": 19, "percent_of_heat": 2.5}, {"branch": 1, "at": "q = (0, 0, 1/9)", "equivalent_wavevectors": 2, "frequency_cm-1": 23, "speed_km_per_s": 3.4, "lifetime_ps": 62, "percent_of_heat": 2.4}, {"branch": 1, "at": "q = (1/9, 0, 0)", "equivalent_wavevectors": 2, "frequency_cm-1": 23, "speed_km_per_s": 3.4, "lifetime_ps": 55, "percent_of_heat": 2.2}, {"branch": 3, "at": "q = (0, 1/5, 0)", "equivalent_wavevectors": 2, "frequency_cm-1": 58, "speed_km_per_s": 6.2, "lifetime_ps": 12, "percent_of_heat": 2.2}, {"branch": 2, "at": "q = (1/9, 0, 1/9)", "equivalent_wavevectors": 4, "frequency_cm-1": 32, "speed_km_per_s": 3.4, "lifetime_ps": 30, "percent_of_heat": 2.1}, {"branch": 1, "at": "q = (1/9, 0, 1/9)", "equivalent_wavevectors": 4, "frequency_cm-1": 29, "speed_km_per_s": 3.0, "lifetime_ps": 38, "percent_of_heat": 2.1}], "heat_capacity_weighted_anharmonic_linewidth_percent_of_frequency": 2.4, "cubic_forces_at_classical_thermal_displacements_percent_of_harmonic": 17, "four_phonon_percent_of_heat_carrying_phonons_scattering": 12, "tunnelling_percent_of_conductivity": 10}, "measured": ["Measured: thermal conductivity 5.97 W/(m K) (perovskite)."], "ground_state": {"method": "r²SCAN", "program": "dft", "energy_above_hull_meV_per_atom": 0, "magnetic_order": "ferromagnetic"}, "notes_on_the_results": {"notes": ["The conductivity would be 13% higher without four-phonon scattering, and 1% lower in the relaxation-time approximation.", "Our own correction for the longest sound waves, which phono3py's mesh samples poorly, gives 12% of the conductivity.", "A separate calculation of its harmonic spectrum, by frozen waves, found no imaginary mode at its own wavevectors.", "The remaining notes are on the crystal's structure and ground state.", "The ground state leaves out spin–orbit coupling, which is strong on Ru, and can change or remove the moments, and with them the order and any gap."]}, "run_times": {"this_property": ["Drawing of randomly displaced supercells: 2 s on 4 vCPUs (Intel Xeon).", "r²SCAN single point, 74 runs (spin-polarised): from 1.9 min (60 atoms, 30 k-points) to 34 min (100 atoms, 36 k-points) on 16 vCPUs, summing to 10 h.", "phono3py and FourPhonon, phonon Boltzmann transport with three-phonon scattering and randomly sampled four-phonon processes, after a fit of force constants to given forces (20 atoms, 405 three-phonon q-points): 5.0 min on 16 vCPUs (Intel Xeon).", "Together these used 166 vCPU-hours."]}}